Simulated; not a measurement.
{"formula": "Ti3CoC", "space_group": "Cmcm", "property": "electric field gradients and quadrupole couplings", "method": {"name": "r²SCAN", "program": "dft", "known_error": "In our tests on 74 crystals, none a known magnet or with a U, 83 quadrupole couplings lay typically 10% from the measured ones, but small ones can be far off, and in four salts with nearly degenerate d orbitals Fe's Mössbauer splittings were mostly 1.6 to 3 times too large."}, "notes": ["The gradients are for atoms at rest. Vzz is the tensor's principal value of largest size. A coupling is the size of eQVzz/h, for the isotope's tabulated quadrupole moment Q (Stone, IAEA, INDC(NDS)-0833, 2021). A site's number counts its element's sites in the structure's order.", "The gradients are those of the magnetic state, whose order, uneven filling of the orbitals or slight distortion can give a site a gradient or an asymmetry that the structure's symmetry forbids. Where it makes a site's atoms differ, the largest is given. An NQR line leaves out the hyperfine field of that order, which would split it.", "The remaining notes are on the crystal's structure and ground state.", "r²SCAN puts the magnetic metals Cr, Fe and Co too low in energy beside many of their compounds, so one that has been made can seem unstable, most of all where that element is among its competing phases.", "r²SCAN can give a metal moments that are too large, or that the real one lacks, and can choose the wrong order."], "caution": "Some of these results are doubtful; see the notes after them.", "values": {"sites": {"Ti1": {"Vzz_1e21_V_per_m2": -6.05, "asymmetry": 0.49, "isotope": "49Ti", "quadrupole_coupling_size_MHz": 36.1, "highest_NQR_line_MHz": 7.55}, "Ti2": {"Vzz_1e21_V_per_m2": 4.61, "asymmetry": 0.05, "isotope": "49Ti", "quadrupole_coupling_size_MHz": 27.5, "highest_NQR_line_MHz": 5.9}, "Co": {"Vzz_1e21_V_per_m2": -5.55, "asymmetry": 0.61, "Vzz_axis": "along c", "isotope": "59Co", "quadrupole_coupling_size_MHz": 56.4, "highest_NQR_line_MHz": 11.6}, "C": {"Vzz_1e21_V_per_m2": 0.37, "asymmetry": 0.56}}}, "structure": {"cell": {"a": 3.047, "b": 10.456, "c": 8.21}, "sites": [["Ti", "4c", 0, 0.0641, 0.25], ["Ti", "8f", 0, 0.3684, 0.061], ["Co", "4c", 0, 0.749, 0.25], ["C", "4a", 0, 0, 0]], "relaxed_in": "r²SCAN", "starting_structure": "a calculated one from the Alexandria database"}, "ground_state": {"method": "r²SCAN", "program": "dft", "energy_above_hull_meV_per_atom": 86, "magnetic_order": "antiferromagnetic"}, "notes_on_the_results": {"notes": ["By Löwdin's projections, Co's d orbitals hold 7.86 electrons, and dxy + dx²−y² − (dxz + dyz)/2 − dz² is −0.06, with z along the axis of Vzz. These counts move charge from anions to cations, so they compare only between sites with like neighbours, and to about 0.03 electron. A positive imbalance makes Vzz more positive, but uneven p orbitals, which aren't counted, often outweigh it.", "At Ti1, Ti2 and C, a coarser mesh of k-points may change the gradient by up to a quarter, or by 0.04 × 10²¹ V/m² where it is small."]}, "run_times": {"this_property": ["r²SCAN single point with electric field gradients, 2 runs (20 atoms, spin-polarised): 48 s (360 k-points) and 1.8 min (770 k-points) on 16 vCPUs (AMD EPYC).", "r²SCAN single point (20 atoms, 324 k-points, spin-polarised): 66 s on 16 vCPUs (AMD EPYC).", "Together these used 58 vCPU-minutes."]}}